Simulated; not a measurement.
{"formula": "Li5CuS3", "space_group": "C2/c", "property": "electric field gradients and quadrupole couplings", "method": {"name": "r²SCAN", "program": "dft", "known_error": "In our tests on 74 crystals, 83 quadrupole couplings of various elements lay typically 10% from the measured ones, and within 25% four times in five, though small ones can be far off."}, "notes": ["The gradients are for atoms at rest. Vzz is the tensor's principal value of largest size. A coupling is the size of eQVzz/h, for the isotope's tabulated quadrupole moment Q (Stone, IAEA, INDC(NDS)-0833, 2021). A site's number counts its element's sites in the structure's order.", "The remaining notes are on the crystal's structure and ground state.", "r²SCAN puts Cu's and Ag's filled d levels too high, so such a compound's gap is typically 0.6 to 1.1 eV too narrow, and can close."], "caution": "Some of these results are doubtful; see the notes after them.", "structure": {"cell": {"a": 12.591, "b": 5.635, "c": 7.971, "beta": 108.45}, "sites": [["Li", "4e", 0, 0.2476, 0.25], ["Li", "8f", 0.1647, 0.2503, 0.0801], ["Li", "8f", 0.1646, 0.25, 0.5846], ["Cu", "4e", 0, 0.7409, 0.25], ["S", "4a", 0, 0, 0], ["S", "8f", 0.1648, 0.497, 0.8324]], "relaxed_in": "r²SCAN", "starting_structure": "a calculated one from the Alexandria database"}, "values": {"sites": {"Li1": {"Vzz_1e21_V_per_m2": -0.024, "asymmetry": 0.37, "isotope": "7Li", "quadrupole_coupling_size_MHz": 0.023, "highest_NQR_line_MHz": 0.012}, "Li2": {"Vzz_1e21_V_per_m2": 0.018, "asymmetry": 0.2, "isotope": "7Li", "quadrupole_coupling_size_MHz": 0.017, "highest_NQR_line_MHz": 0.009}, "Li3": {"Vzz_1e21_V_per_m2": 0.034, "asymmetry": 0.14, "isotope": "7Li", "quadrupole_coupling_size_MHz": 0.033, "highest_NQR_line_MHz": 0.017}, "Cu": {"Vzz_1e21_V_per_m2": -1.61, "asymmetry": 0.94, "Vzz_axis": "at 34° to its shortest bond (to S)", "isotope": "63Cu", "quadrupole_coupling_size_MHz": 8.54, "highest_NQR_line_MHz": 4.86}, "S1": {"Vzz_1e21_V_per_m2": 6.91, "asymmetry": 0.01, "isotope": "33S", "quadrupole_coupling_size_MHz": 11.6, "highest_NQR_line_MHz": 5.8}, "S2": {"Vzz_1e21_V_per_m2": 3.93, "asymmetry": 0.03, "isotope": "33S", "quadrupole_coupling_size_MHz": 6.6, "highest_NQR_line_MHz": 3.3}}}, "ground_state": {"method": "r²SCAN", "program": "dft", "energy_above_hull_meV_per_atom": 15, "magnetic_order": "none"}, "notes_on_the_results": {"notes": ["By Löwdin's projections, Cu's d orbitals hold 9.88 electrons, and dxy + dx²−y² − (dxz + dyz)/2 − dz² is 0.00, with z along the axis of Vzz. These counts move charge from anions to cations, so they compare only between sites with like neighbours, and to about 0.03 electron. A positive imbalance makes Vzz more positive, but uneven p orbitals, which aren't counted, often outweigh it.", "Where the asymmetry is near 1, Vzz's sign and axis say little."]}, "run_times": {"this_property": ["r²SCAN single point with electric field gradients (18 atoms, 180 k-points): 11 s on 16 vCPUs (Intel Xeon).", "r²SCAN single point (18 atoms, 180 k-points): 11 s on 16 vCPUs (Intel Xeon).", "Together these used 5.9 vCPU-minutes."]}}